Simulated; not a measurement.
{"formula": "CaPdZn4", "space_group": "F-43m", "property": "Bader charges", "method": {"name": "r²SCAN, with Bader's analysis of the density", "program": "our DFT code", "known_error": "In our tests on over 100 crystals, our DFT code's and VASP's mean charges of an element differed by 0.01 e in the median, and by about 0.3 e at most, in perchlorates, where our DFT code's match a calculation with all the electrons."}, "notes": ["A Bader charge is not an oxidation state: in a salt it's usually smaller, and in an alloy it also counts how the atoms share the space.", "Our own script averages the atoms' charges, and gives any maximum of the density on a bond between two like atoms of a non-metal or metalloid to those atoms.", "Electrons between the atoms, as in an electride, count as an atom's unless the density has a maximum there."], "structure": {"cell": {"a": 7.243}, "sites": [["Ca", "4a", 0, 0, 0], ["Pd", "4c", 0.25, 0.25, 0.25], ["Zn", "16e", 0.6235, 0.6235, 0.6235]], "relaxed_in": "r²SCAN", "starting_structure": "a calculated one from the Alexandria database"}, "values": {"mean_charges_e": {"Ca": 1.32, "Pd": -0.74, "Zn": -0.14}, "mean_basin_volumes_Å3": {"Ca": 12.3, "Pd": 22.0, "Zn": 15.2}}, "ground_state": {"method": "r²SCAN", "program": "our DFT code", "energy_above_hull_meV_per_atom": 25, "magnetic_order": "none"}, "run_times": {"this_property": ["Our DFT code, r²SCAN single point with Bader charges (6 atoms, 1,024 k-points): 12 s on 4 vCPUs (AMD EPYC)."]}}